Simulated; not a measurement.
{"formula": "V5Ga2Ge", "space_group": "I4/mcm", "property": "altermagnetism and spin splitting", "method": {"name": "r²SCAN", "program": "dft", "known_error": "Its classing of a given order agreed with a second analysis for all 137 antiferromagnets in our tests, so it is as sure as the calculated order and structure."}, "notes": ["The remaining notes are on the crystal's structure and ground state.", "r²SCAN's large moments on V made several metals' volumes over 5% too large in our tests."], "caution": "The crystal's structure or ground state is in some doubt; see the notes after the results.", "values": {"is_altermagnet": false, "largest_spin_moment_within_a_sphere_μB": 1.66}, "structure": {"cell": {"a": 6.439, "c": 10.899}, "sites": [["V", "4c", 0, 0, 0], ["V", "16l", 0.1621, 0.6621, 0.1603], ["Ga", "8h", 0.3645, 0.8645, 0], ["Ge", "4a", 0, 0, 0.25]], "relaxed_in": "r²SCAN", "starting_structure": "a calculated one from the Alexandria database"}, "ground_state": {"method": "r²SCAN", "program": "dft", "energy_above_hull_meV_per_atom": 48, "magnetic_order": "antiferromagnetic"}, "notes_on_the_results": {"notes": ["In the calculated order, spins are opposed in all of the V2–V2 pairs at 2.53 Å and in all at 2.86 Å. An element's sites are numbered as they come in the structure. The real crystal's pattern can be another.", "It isn't an altermagnet, since a translation takes one spin's atoms to the other's, which makes the two spins' bands the same at every k-point. None of the orders that were searched is one.", "The remaining notes are on the crystal's structure and ground state.", "Only some starts reach its moments, and DFT often gives such a metal moments that the real one lacks, so this one's may not be real."]}}